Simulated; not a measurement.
{"formula": "Ca2Ni2Ga3", "space_group": "C2/m", "property": "relaxed structure and formation energy", "method": {"name": "r²SCAN", "program": "dft", "known_error": "On alloys and other crystals with few anions or none in our tests, it missed measured formation enthalpies by 0.05 eV per atom and volumes by 1.5% on average. Its competing phases and elements may have used any of our builds. Put on one zero, their energies agreed within 0.13 meV per atom in nine of ten, but about one magnetic run in fifty ended in another state."}, "notes": ["A learned potential took the relaxation's first steps, and DFT finished it. No distortion of lower symmetry was looked for, except any that an order of spins or orbitals brings, so the crystal may be unstable against one.", "The hull is built from a list of measured and predicted phases of these elements, in the same method. Most of those were relaxed by a learned potential and then loosely by DFT, which in a few left the potential's cell as it was.", "In our tests the cohesive energies of 22 transition metals missed by 0.4 eV per atom on average, and a compound carries its elements' errors in proportion.", "The states at the Fermi level are averaged over about 0.1 eV.", "A label such as Ga1 counts that element's sites, in the structure's order.", "The formation energy is relative to fcc Ca, ferromagnetic fcc Ni and α-Ga.", "Our list of phases has no other structure of this formula, so none was compared."], "values": {"formation_energy_eV_per_atom": -0.495, "energy_above_hull_meV_per_atom": 33, "cohesive_energy_eV_per_atom": 3.64, "band_gap_eV": 0.0, "states_at_fermi_level_per_eV_per_atom": 0.37, "unenhanced_sommerfeld_coefficient_mJ_per_K2_per_mol_of_atoms": 0.87, "density_g_per_cm3": 5.3, "volume_Å3_per_atom": 18.2, "magnetic_order": "none", "dimensions_of_bonding": 3, "is_polar": false, "nearest_neighbours_Å": {"Ni–Ga": 2.4, "Ca–Ni": 2.83}, "neighbours": {"Ca": "4 Ni (1 at 2.83, 2 at 3.10 and 1 at 3.18 Å), 8 Ga at 3.09 to 3.35 Å and 3 Ca (1 at 3.44 and 2 at 3.57 Å)", "Ni": "5 Ga (2 at 2.40, 1 at 2.47 and 2 at 2.55 Å), 1 Ni at 2.69 Å and 4 Ca (1 at 2.83, 2 at 3.10 and 1 at 3.18 Å)", "Ga1": "4 Ni at 2.40 Å, 2 Ga at 2.73 Å and 6 Ca (2 at 3.25 and 4 at 3.35 Å) [icosahedron]", "Ga2": "3 Ni (1 at 2.47 and 2 at 2.55 Å), 3 Ga (2 at 2.66 and 1 at 2.73 Å) and 5 Ca (2 at 3.09, 1 at 3.16 and 2 at 3.30 Å)"}, "lowest_mixture_of_other_formulas": [{"formula": "Ca3Ni4Ga4", "space_group": "I-43m", "share_of_atoms": 0.786, "formation_energy_eV_per_atom": -0.508, "structure_is_from": "the Materials Project"}, {"formula": "CaGa2", "space_group": "P6_3/mmc", "share_of_atoms": 0.214, "formation_energy_eV_per_atom": -0.601, "structure_is_from": "the Materials Project"}], "energy_above_that_mixture_meV_per_atom": 33}, "structure": {"cell": {"a": 10.37, "b": 3.977, "c": 7.11, "beta": 119.64}, "sites": [["Ca", "4i", 0.3606, 0, 0.2344], ["Ni", "4i", 0.3797, 0, 0.8017], ["Ga", "2a", 0, 0, 0], ["Ga", "4i", 0.1525, 0, 0.4425]], "relaxed_in": "r²SCAN", "before_relaxation": {"source": "a calculated one from the Alexandria database", "space_group": "C2/m", "cell": {"a": 10.423, "b": 4.006, "c": 7.165, "beta": 118.92}, "sites": [["Ca", "4i", 0.3601, 0, 0.2324], ["Ni", "4i", 0.3775, 0, 0.8002], ["Ga", "2a", 0, 0, 0], ["Ga", "4i", 0.1495, 0, 0.4422]]}}, "notes_on_the_results": {"notes": ["The relaxed crystal is itself among the listed phases, one from Alexandria.", "No lower state came from starting with parallel or opposed spins."]}, "run_times": {"relaxation_and_ground_state": ["The learned potential PET-OMat, first guess at the structure, which DFT may not use (7 atoms): 8 s on 4 vCPUs (AMD EPYC).", "r²SCAN single point, 8 runs (7 atoms): from 7 s (240 k-points, light settings) to 18 s (240 k-points, spin-polarised, light settings) on 4 vCPUs (AMD EPYC), summing to 82 s.", "r²SCAN single point, 5 runs: from 10 s (14 atoms, 120 k-points, spin-polarised, light settings) to 14 s (14 atoms, 144 k-points, spin-polarised, light settings) on 16 vCPUs (AMD EPYC), summing to 58 s.", "r²SCAN relaxation, 2 runs (7 atoms): 12 s (288 k-points, 6 steps) and 17 s (756 k-points, 4 steps) on 16 vCPUs (AMD EPYC).", "r²SCAN single point with band energies (7 atoms, 400 k-points, bands at 484 k-points): 12 s on 16 vCPUs (AMD EPYC).", "Together these used 32 vCPU-minutes."]}}